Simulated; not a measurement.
{"formula": "CrO2", "space_group": "P4_2/mnm", "property": "magnetic ordering temperature, exchange couplings and magnons", "method": {"name": "r²SCAN linear response, with a classical Monte Carlo", "program": "The DFT code and UppASD 6.0.2"}, "notes": ["The spins are turned slightly, with all the electrons free to relax, and the energy is mapped on E = −Σ J e·e over pairs of unit vectors, so a positive J favours parallel spins.", "The response leaves out the U with which the crystal was relaxed.", "The Curie–Weiss temperature is much rougher than an ordering temperature, and can have the wrong sign where couplings compete.", "A coupling's neighbours are the number of such pairs that an atom of its first site has, on average.", "The remaining notes are on the crystal's structure and ground state.", "r²SCAN+U can choose the wrong magnetic order, or give one to a crystal that really has none."], "caution": "Some of these results are doubtful; see the notes after them.", "structure": {"cell": {"a": 4.41, "c": 2.925}, "sites": [["Cr", "2a", 0, 0, 0], ["O", "4f", 0.3025, 0.3025, 0]], "relaxed_in": "r²SCAN+U (U = 1 eV on Cr)", "starting_structure": "a measured one from the Crystallography Open Database"}, "values": {"curie_temperature_K": 741, "mean_field_temperature_K": 995, "curie_weiss_temperature_K": 995, "model_keeps_the_order": true, "magnon_bandwidth_meV": 402, "spin_wave_stiffness_meV_Å2": 378, "exchange_stiffness_pJ_per_m": 11, "mean_spins_with_what_they_induce_μB": {"Cr": 2.0}, "chief_couplings": [{"pair": "Cr–Cr", "distance_Å": 2.93, "neighbours": 2, "J_meV": 32.7}, {"pair": "Cr–Cr", "distance_Å": 3.44, "neighbours": 8, "J_meV": 24.7}, {"pair": "Cr–Cr", "distance_Å": 4.41, "neighbours": 4, "J_meV": 2.4}, {"pair": "Cr–Cr", "distance_Å": 5.29, "neighbours": 8, "J_meV": 1.5}, {"pair": "Cr–Cr", "distance_Å": 5.38, "neighbours": 8, "J_meV": -0.9}, {"pair": "Cr–Cr", "distance_Å": 5.85, "neighbours": 2, "J_meV": -1.9}, {"pair": "Cr–Cr", "distance_Å": 6.24, "neighbours": 2, "J_meV": -3.4}, {"pair": "Cr–Cr", "distance_Å": 6.24, "neighbours": 2, "J_meV": -1.4}]}, "measured": ["The measured magnetic order is ferromagnetic (quoted by Lewis et al., arXiv:mtrl-th/9608006, 1996).", "The measured Curie temperature is 386.5 K, from Arrott plots of the magnetisation, on an epitaxial film (Yang et al., Physical Review B, 2001).", "The measured spin-wave stiffness is 112.3 meV Å², assuming an isotropic stiffness, from the magnetisation by Bloch's law (quoted by Sims et al., arXiv:0910.4671, 2009).", "A real order can be non-collinear, or repeat over a longer distance than any of the few arrangements that are calculated.", "Measured: Curie temperature 386 K (rutile).", "Measured: Curie temperature 390 K (pure, undoped)."], "ground_state": {"method": "r²SCAN+U", "program": "dft", "energy_above_hull_meV_per_atom": 0, "magnetic_order": "ferromagnetic"}, "notes_on_the_results": {"notes": ["An oxide or a halide without a gap is often a false metal, whose couplings can be far from the real crystal's.", "In this calculation it is a metal.", "All of one atom's couplings add up to: Cr +257 meV. The model fades them out between 12 and 24 Å, and each sum is of the faded ones, though the chief couplings are given whole.", "In the model this order is stable against every small turn, so no spiral, canting or other order lies lower.", "The magnons are from linear spin-wave theory without anisotropy. The higher magnons would be broadened by the electrons' spin flips.", "The response is on a k-mesh of 2,057 points, with a smearing of 0.1 eV.", "A metal's distant couplings converge slowly. In our test on 142 metals of up to 16 atoms, by the force theorem, a k-mesh 1.5 times as fine, with the couplings faded out by 36 Å, changed the mean-field temperature by a median 1%. It changed those stiffnesses and magnon speeds that we would give as values by a median 3%, and one in ten by over 14%, and it reversed the order's stability against small turns in 9 of the metals.", "The remaining notes are on the crystal's structure and ground state.", "The crystal comes out as a metal with its U, which suits insulators: a U favours moments, and an order of charges or orbitals that would open a gap can be missed."]}, "run_times": {"this_property": ["r²SCAN single point (6 atoms, 250 k-points, spin-polarised, light settings): 3 s on 4 vCPUs (Intel Xeon).", "r²SCAN single point with exchange couplings (6 atoms, 2,057 k-points, spin-polarised): 5.8 min on 4 vCPUs (Intel Xeon).", "UppASD, classical Heisenberg Monte Carlo temperature scan with the model's ground state and spin waves (2 spins and 2,056 couplings per cell, supercells of some thousands of spins): 6.4 min on 2 vCPUs (Intel Xeon).", "Together these used 36 vCPU-minutes."]}}